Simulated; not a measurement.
{"formula": "Sr2IrO5", "space_group": "Pnma", "property": "phonon spectrum", "method": {"name": "harmonic phonons by finite displacements in r²SCAN", "program": "Our DFT code for the forces and phonopy 4.13 for the dynamical matrices, with our own scripts for the force constants, their interpolation and the sums", "known_error": "In our tests of r²SCAN, 11 of 136 crystals with a measured structure had an imaginary mode, and in 7 crystals whose lowest mode was at 20i to 73i cm⁻¹, VASP's lay within 9 cm⁻¹ of it. Those tests had phonopy's usual interpolation, and not this one, which hasn't been tested against measurement. It's least sure for the softest sound waves, which it can make too stiff or too soft, above all in layers, chains or molecules."}, "notes": ["The force constants are from frozen waves at 8 distinct wavevectors, on a superlattice that is at least 10 Å across.", "The LO–TO splitting is from Born charges and ε∞ found by perturbation theory in our DFT code with PBEsol+U, on the crystal as relaxed in PBEsol+U, with a U of 2.5 eV on Ir, so the longitudinal modes and the highest frequency are less sure than the rest.", "The zone's boundary is listed only where a wave doubles the cell.", "A negative frequency is an imaginary one.", "Wavevectors q are in the reciprocal axes of the conventional cell.", "The values leave out spin–orbit coupling.", "The remaining notes are on the crystal's structure and ground state.", "With spin–orbit coupling a gap in r²SCAN is usually too narrow, so it needn't be nearer the real one than the gap without.", "The magnetic orders were compared without spin–orbit coupling, which is strong on Ir, and can change which is lowest.", "r²SCAN can choose the wrong magnetic order, or give one to a crystal that really has none."], "caution": "Some of these results are doubtful; see the notes after them.", "values": {"has_imaginary_modes": true, "most_imaginary_frequency_cm-1": -102, "most_imaginary_at": "q = (1/2, 0, 1/2)", "highest_frequency_cm-1": 773, "optical_frequencies_at_gamma_cm-1": [-95, -67, 52, 57, 63, 66, 68, 74, 78, 81, 83, 85, 86, 94, 97, 110, 111, 114, 115, 117, 120, 125, 127, 132, 132, 138, 140, 141, 147, 150, 152, 155, 156, 158, 168, 175, 178, 187, 187, 198, 199, 246, 246, 254, 255, 267, 271, 289, 297, 300, 304, 316, 322, 322, 331, 332, 334, 338, 341, 344, 344, 361, 363, 372, 374, 389, 389, 398, 401, 406, 408, 414, 420, 561, 564, 571, 573, 604, 605, 642, 656, 658, 660, 660, 660, 663, 695, 702, 715, 754, 756, 768, 769], "frequencies_at_zone_boundary_cm-1": {"q = (1/2, 0, 1/2)": [-102, -102, 44, 44, 62, 62, 69, 69, 74, 74, 78, 78, 83, 83, 100, 100, 101, 101, 110, 110, 111, 111, 115, 115, 116, 116, 126, 126, 144, 144, 146, 146, 151, 151, 161, 161, 164, 164, 173, 173, 183, 183, 195, 195, 252, 252, 264, 264, 272, 272, 292, 292, 298, 298, 315, 315, 327, 327, 334, 334, 339, 339, 366, 366, 370, 370, 370, 370, 387, 387, 399, 399, 412, 412, 412, 412, 564, 564, 597, 597, 606, 606, 644, 644, 657, 657, 660, 660, 673, 673, 732, 732, 751, 751, 773, 773], "q = (1/2, 0, 0)": [-101, -101, 47, 47, 57, 57, 68, 68, 78, 78, 89, 89, 90, 90, 92, 92, 94, 94, 101, 101, 104, 104, 114, 114, 118, 118, 128, 128, 146, 146, 151, 151, 152, 152, 156, 156, 171, 171, 178, 178, 181, 181, 195, 195, 248, 248, 267, 267, 272, 272, 290, 290, 299, 299, 320, 320, 325, 325, 327, 327, 343, 343, 363, 363, 370, 370, 376, 376, 387, 387, 396, 396, 408, 408, 418, 418, 562, 562, 595, 595, 606, 606, 646, 646, 657, 657, 660, 660, 679, 679, 731, 731, 750, 750, 773, 773], "q = (0, 0, 1/2)": [-83, -83, 38, 38, 43, 43, 54, 54, 65, 65, 70, 70, 87, 87, 88, 88, 101, 101, 106, 106, 107, 107, 120, 120, 123, 123, 136, 136, 140, 140, 144, 144, 149, 149, 152, 152, 174, 174, 181, 181, 187, 187, 204, 204, 242, 242, 257, 257, 269, 269, 297, 297, 302, 302, 319, 319, 324, 324, 335, 335, 338, 338, 343, 343, 368, 368, 372, 372, 394, 394, 403, 403, 412, 412, 420, 420, 567, 567, 575, 575, 604, 604, 659, 659, 660, 660, 660, 660, 697, 697, 720, 720, 755, 755, 770, 770], "q = (0, 1/2, 1/2)": [48, 48, 61, 61, 62, 62, 76, 76, 78, 78, 78, 78, 85, 85, 98, 98, 103, 103, 106, 106, 106, 106, 117, 117, 124, 124, 134, 134, 139, 139, 145, 145, 159, 159, 162, 162, 168, 168, 198, 198, 218, 218, 223, 223, 232, 232, 255, 255, 292, 292, 296, 296, 308, 308, 310, 310, 326, 326, 340, 340, 352, 352, 357, 357, 373, 373, 376, 376, 397, 397, 398, 398, 401, 401, 413, 413, 565, 565, 574, 574, 612, 612, 626, 626, 667, 667, 676, 676, 708, 708, 728, 728, 755, 755, 757, 757], "q = (0, 1/2, 0)": [55, 55, 61, 61, 69, 69, 70, 70, 80, 80, 82, 82, 90, 90, 100, 100, 105, 105, 106, 106, 106, 106, 109, 109, 123, 123, 128, 128, 145, 145, 146, 146, 150, 150, 160, 160, 172, 172, 196, 196, 218, 218, 227, 227, 239, 239, 247, 247, 290, 290, 299, 299, 307, 307, 312, 312, 325, 325, 338, 338, 354, 354, 356, 356, 371, 371, 375, 375, 395, 395, 398, 398, 408, 408, 409, 409, 564, 564, 575, 575, 613, 613, 626, 626, 666, 666, 676, 676, 709, 709, 728, 728, 754, 754, 757, 757], "q = (1/2, 1/2, 1/2)": [61, 61, 61, 61, 77, 77, 77, 77, 82, 82, 82, 82, 97, 97, 97, 97, 101, 101, 101, 101, 113, 113, 113, 113, 129, 129, 129, 129, 142, 142, 142, 142, 166, 166, 166, 166, 181, 181, 181, 181, 220, 220, 220, 220, 240, 240, 240, 240, 289, 289, 289, 289, 310, 310, 310, 310, 331, 331, 331, 331, 360, 360, 360, 360, 376, 376, 376, 376, 393, 393, 393, 393, 406, 406, 406, 406, 564, 564, 564, 564, 618, 618, 618, 618, 670, 670, 670, 670, 719, 719, 719, 719, 755, 755, 755, 755], "q = (1/2, 1/2, 0)": [61, 61, 61, 61, 80, 80, 80, 80, 85, 85, 85, 85, 98, 98, 98, 98, 100, 100, 100, 100, 112, 112, 112, 112, 126, 126, 126, 126, 144, 144, 144, 144, 160, 160, 160, 160, 184, 184, 184, 184, 221, 221, 221, 221, 241, 241, 241, 241, 287, 287, 287, 287, 311, 311, 311, 311, 331, 331, 331, 331, 360, 360, 360, 360, 375, 375, 375, 375, 394, 394, 394, 394, 404, 404, 404, 404, 564, 564, 564, 564, 617, 617, 617, 617, 672, 672, 672, 672, 718, 718, 718, 718, 755, 755, 755, 755]}, "dispersion_cm-1": {"(ζ, 0, 0)": {"ζ = 0": [-95, -67, 0, 0, 0, 52, 63, 66, 68, 69, 78, 79, 81, 83, 85, 86, 94, "…", 733, 754, 756, 768, 770], "ζ = 1/4*": [-100, -83, 31, 32, 48, 58, 60, 65, 69, 75, 81, 83, 86, 87, 89, "…", 731, 752, 755, 771, 772], "ζ = 3/8*": [-103, -94, 44, 45, 48, 62, 65, 72, 74, 75, 82, 85, 88, 92, 92, "…", 731, 751, 753, 772, 773], "ζ = 1/2": [-101, -101, 47, 47, 57, 57, 68, 68, 78, 78, 89, 89, 90, 90, 92, 92, 94, 94, 101, 101, 104, 104, 114, 114, 118, 118, 128, 128, 146, 146, "…", 660, 660, 679, 679, 731, 731, 750, 750, 773, 773]}, "(0, ζ, 0)": {"ζ = 0": [-95, -66, 0, 0, 0, 52, 57, 63, 66, 68, 74, 78, 81, 84, 85, 86, 94, "…", 715, 754, 756, 768, 769], "ζ = 1/4*": [-15, 40, 41, 44, 57, 59, 62, 65, 69, 75, 75, 76, 84, 91, 92, "…", 717, 750, 753, 766, 767], "ζ = 1/2": [55, 55, 61, 61, 69, 69, 69, 69, 80, 80, 82, 82, 90, 90, 100, 100, 105, 105, 106, 106, 106, 106, 109, 109, 123, 123, 128, 128, 145, 145, "…", 676, 676, 709, 709, 728, 728, 754, 754, 757, 757]}, "(0, 0, ζ)": {"ζ = 0": [-95, -67, 0, 0, 0, 52, 57, 63, 66, 68, 74, 78, 81, 83, 85, 86, 94, "…", 715, 754, 756, 769, 769], "ζ = 1/4*": [-92, -72, 21, 22, 39, 49, 50, 60, 65, 66, 71, 73, 82, 83, 91, "…", 719, 754, 755, 769, 770], "ζ = 1/2": [-83, -83, 38, 38, 43, 43, 54, 54, 65, 65, 70, 70, 87, 87, 88, 88, 101, 101, 106, 106, 107, 107, 120, 120, 123, 123, 136, 136, 140, 140, "…", 660, 660, 697, 697, 720, 720, 755, 755, 770, 770]}}, "density_of_states": {"bin_width_cm-1": 40, "percent_of_modes": [1, 9, 14, 11, 8, 3, 5, 7, 7, 9, 5, 0, 0, 0, 4, 3, 5, 2, 4, 2], "percent_imaginary": 1.1}, "mean_frequency_cm-1": null, "zero_point_energy_meV_per_atom": null, "vibrational_entropy_J_per_K_mol_atoms": null, "isochoric_heat_capacity_J_per_K_mol_atoms": null}, "structure": {"cell": {"a": 7.161, "b": 5.487, "c": 11.016}, "sites": [["Sr", "4c", 0.0199, 0.25, 0.2136], ["Sr", "4c", 0.3316, 0.25, 0.9184], ["Ir", "4c", 0.3205, 0.25, 0.5614], ["O", "4a", 0, 0, 0], ["O", "4c", 0.2139, 0.25, 0.3971], ["O", "4c", 0.4581, 0.25, 0.7069], ["O", "8d", 0.1623, 0.0014, 0.6127]], "relaxed_in": "r²SCAN", "starting_structure": "a calculated one from the Alexandria database"}, "ground_state": {"method": "r²SCAN", "program": "our DFT code", "energy_above_hull_meV_per_atom": 2, "magnetic_order": "antiferromagnetic"}, "notes_on_the_results": {"notes": ["For the interpolation, each force constant, apart from the dipoles' part, which is summed by Ewald's method, is shared among its pair's periodic images, with weights that fall as the seventh power of their distance, and the shares are then adjusted to meet Born and Huang's conditions of rotational invariance and zero stress. That leaves the modes at the superlattice's own wavevectors as they were calculated.", "There are imaginary modes at 4 of the 8 wavevectors that were calculated. The lowest calculated mode is 102i cm⁻¹ at q = (1/2, 0, 1/2). It has 98% of its kinetic energy on O. O moves furthest. So the crystal would distort at 0 K, unless zero-point motion prevents it. Heat can make such a structure stable, which harmonic phonons can't show.", "The optical frequencies at Γ are without the shift of the longitudinal modes, which takes none above the highest.", "The sums over the modes don't count as values, since they need every mode to be real. With every imaginary mode, which is 1.1% of all, taken as a real one of the same size, the sums over the zone give a mean frequency of 306 cm⁻¹, a zero-point energy of 57.0 meV per atom, and at 298 K an entropy of 25.0 and a heat capacity of 20.1 J/(K·mol of atoms). The lowest gap in the spectrum runs from 421 to 560 cm⁻¹.", "The forces are those of its calculated antiferromagnetic order at 0 K.", "The dispersion's lines are in the reciprocal axes of the conventional cell, and run from Γ up to the wave that doubles the primitive cell. A point with * is interpolated, which is least sure for the lowest branches, and can make a real mode imaginary, or an imaginary one real. At ζ = 0 the longitudinal modes have their shift for that direction. A mode with * that lies below the lowest calculated one may be the interpolation's own error. Only the lowest and the highest modes are listed, and … stands for the rest.", "The remaining notes are on the crystal's structure and ground state.", "The ground state's band edges weren't searched for again with spin–orbit coupling, so its gap with that may be too wide.", "Without a U, the gap in r²SCAN of a compound with moments on an open d shell can be several times too narrow."]}, "run_times": {"this_property": ["Our DFT code, r²SCAN single point, 131 runs (spin-polarised): from 56 s (32 atoms, 128 k-points) to 9.0 min (64 atoms, 64 k-points) on 16 vCPUs (AMD EPYC), summing to 7.3 h.", "Our DFT code, PBEsol+U single point (32 atoms, 24 k-points, spin-polarised): 60 s on 4 vCPUs (AMD EPYC).", "Our DFT code, PBEsol+U single point, 2 runs (32 atoms, spin-polarised): 48 s (108 k-points) and 52 s (128 k-points) on 16 vCPUs (AMD EPYC).", "Our DFT code, PBEsol+U relaxation (32 atoms, 48 k-points, spin-polarised, 6 steps): 51 s on 16 vCPUs (AMD EPYC).", "Our DFT code, PBEsol+U single point with band energies, 3 runs (32 atoms, 108 k-points, spin-polarised): from 61 s (bands at 39 k-points) to 98 s (bands at 88 k-points) on 16 vCPUs, summing to 3.8 min.", "Our DFT code, PBEsol+U DFPT permittivity and Born charges with their ground state (32 atoms, 108 k-points, 192-point k-mesh for the field's response in a reduced basis, spin-polarised): 25 min on 32 vCPUs (AMD EPYC).", "phonopy, phonon spectrum and thermal properties from given force constants (32 atoms): 8 s on 4 vCPUs (AMD EPYC).", "phonopy, phonon spectrum and thermal properties from given force constants (32 atoms): 86 s on 1 vCPU (Intel Xeon).", "phonopy, phonon density of states from given force constants (32 atoms): 14 s on 1 vCPU (Intel Xeon).", "phonopy, phonon dispersion from given force constants (32 atoms): 2 s on 1 vCPU (Intel Xeon).", "Together these used 131 vCPU-hours."]}}